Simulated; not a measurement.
{"formula": "FeRuBr6", "space_group": "Cm", "property": "relaxed structure and formation energy", "method": {"name": "r²SCAN+U+rVV10 (U = 2.5 eV on Fe)", "program": "dft", "known_error": "On oxides and halides with a U in our tests, it missed measured formation enthalpies by 0.03 eV per atom and volumes by 2% on average. Its competing phases and elements may have used any of our builds. Put on one zero, their energies agreed within 0.13 meV per atom in nine of ten, but about one magnetic run in fifty ended in another state."}, "notes": ["The hull is built from a list of measured and predicted phases of these elements, in the same method. Most of those were relaxed by a learned potential and then loosely by DFT, which in a few left the potential's cell as it was.", "The energies of the metals with a U, and of O₂, F₂ and Cl₂, each have a shift that is fitted to measured formation enthalpies.", "A label such as Br1 counts that element's sites, in the structure's order.", "The formation energy is relative to Fe's fitted energy, hcp Ru and solid Br₂.", "Its gap is called direct or indirect in the zone of the magnetic cell, which is twice as large as the crystal's primitive cell and folds its bands.", "The calculation leaves out spin–orbit coupling, which is strong on Ru, and can change or remove the moments, and with them the order and any gap.", "r²SCAN+U+rVV10 can choose the wrong magnetic order, or give one to a crystal that really has none."], "caution": "Some of these results are doubtful; see the notes after them.", "values": {"formation_energy_eV_per_atom": -0.513, "energy_above_hull_meV_per_atom": 18, "band_gap_eV": 0.24, "gap_is_direct": true, "least_direct_gap_eV": 0.24, "density_g_per_cm3": 4.81, "volume_Å3_per_atom": 27.48, "magnetic_order": "antiferromagnetic", "kind_of_order_is_decided_in_this_method": true, "net_moment_μB_per_formula_unit": 0.0, "dimensions_of_bonding": 1, "is_polar": true, "nearest_neighbours_Å": {"Fe–Br": 2.49, "Ru–Br": 2.5}, "neighbours": {"Fe": "6 Br at 2.49 to 2.64 Å and 1 Ru at 2.78 Å [FeBr₆ octahedron, angles 81 to 93°]", "Ru": "6 Br (4 at 2.50, 1 at 2.51 and 1 at 2.53 Å) and 1 Fe at 2.78 Å [RuBr₆ octahedron, angles 86 to 93°]", "Br1": "1 Fe at 2.49 Å and 1 Ru at 2.53 Å (Fe–Br–Ru 67°)", "Br2": "1 Ru at 2.51 Å and 1 Fe at 2.61 Å (Ru–Br–Fe 79°)", "Br3": "1 Ru at 2.50 Å and 1 Fe at 2.64 Å (Ru–Br–Fe 79°)", "Br4": "1 Ru at 2.50 Å and 1 Fe at 2.51 Å (Ru–Br–Fe 67°)"}, "lowest_mixture_of_other_formulas": [{"formula": "FeBr3", "space_group": "R-3", "share_of_atoms": 0.5, "formation_energy_eV_per_atom": -0.658, "structure_is_from": "the Materials Project"}, {"formula": "RuBr3", "space_group": "Pmmn", "share_of_atoms": 0.5, "formation_energy_eV_per_atom": -0.405, "structure_is_from": "the Materials Project"}], "energy_above_that_mixture_meV_per_atom": 18}, "structure": {"cell": {"a": 6.489, "b": 11.213, "c": 6.043, "beta": 89.65}, "sites": [["Fe", "2a", 0, 0, 0], ["Ru", "2a", -0.0028, 0, 0.54], ["Br", "2a", 0.3204, 0, 0.7719], ["Br", "2a", 0.6939, 0, 0.2831], ["Br", "4b", 0.1517, 0.1527, 0.2882], ["Br", "4b", 0.3379, 0.3391, 0.7693]], "relaxed_in": "r²SCAN+U+rVV10 (U = 2.5 eV on Fe)", "before_relaxation": {"source": "a guess, made by putting other elements into another crystal's structure, and relaxing or resizing it with learned potentials", "space_group": "Cm", "cell": {"a": 7.497, "b": 12.195, "c": 6.077, "beta": 94.15}, "sites": [["Fe", "2a", 0, 0, 0], ["Ru", "2a", 0.0006, 0, 0.5223], ["Br", "2a", 0.2752, 0, 0.7842], ["Br", "2a", 0.733, 0, 0.2479], ["Br", "4b", 0.1338, 0.1424, 0.286], ["Br", "4b", 0.3635, 0.3537, 0.7452]]}}, "notes_on_the_results": {"notes": ["DFT reaches this structure both by itself and after a learned potential has taken the relaxation's first steps. No distortion of lower symmetry was looked for, except any that an order of spins or orbitals brings, so the crystal may be unstable against one.", "The crystal's structure is within 0.1 Å of space group P31m.", "Through its 6 Br, Fe shares faces with 2 Ru. Through its 6 Br, Ru shares faces with 2 Fe.", "The strongest bonds, judged by their lengths, form chains, and the shortest contact between those is Br–Br at 3.78 Å.", "No other structure of this formula was found to lie lower.", "Occupations of the d shells' natural orbitals, out of 1 for each spin, with U = 2.5 eV on Fe: Fe, majority 1.00 × 4, 0.99 and minority 0.57, 0.24 × 2, 0.06, 0.05.", "The electrons with a U may settle in several states, and this is the lowest that a search found in this cell.", "The crystal has moments on Ru, which has no U, and in our tests on such compounds so narrow a gap in r²SCAN+U+rVV10 was typically a seventh of HSE06's."]}, "run_times": {"relaxation_and_ground_state": ["The learned potential PET-OMat, first guess at the structure, which DFT may not use (8 atoms): 14 s on 4 vCPUs (Intel Xeon).", "r²SCAN+U+rVV10 single point, 12 runs: from 6 s (8 atoms, 60 k-points, light settings) to 36 s (8 atoms, 80 k-points, spin-polarised, light settings) on 4 vCPUs, summing to 2.5 min.", "r²SCAN+U+rVV10 single point, 23 runs (spin-polarised): from 7 s (16 atoms, 32 k-points, light settings) to 47 s (32 atoms, 16 k-points, light settings) on 16 vCPUs, summing to 7.6 min.", "r²SCAN+U+rVV10 search for the lowest filling of the orbitals, 3 runs (12 k-points, spin-polarised, light settings): from 38 s (8 atoms) to 65 s (16 atoms) on 4 vCPUs, summing to 2.5 min.", "r²SCAN+U+rVV10 relaxation, 8 runs (spin-polarised): from 12 s (8 atoms, 96 k-points, 2 steps) to 61 s (16 atoms, 48 k-points, 8 steps) on 16 vCPUs (Intel Xeon), summing to 4.3 min.", "r²SCAN+U+rVV10 single point with band energies, 2 runs (16 atoms, 108 k-points, spin-polarised): 30 s (bands at 5 k-points) and 57 s (bands at 104 k-points) on 16 vCPUs (Intel Xeon).", "Together these used 3.9 vCPU-hours."]}}